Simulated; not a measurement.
{"formula": "Sn4SeS3", "space_group": "Pm", "property": "spin–orbit splittings at the band edges", "method": {"name": "r²SCAN with spin–orbit coupling", "program": "dft", "known_error": "In our tests on 11 semiconductors with no atom heavier than tellurium, r²SCAN's split-off energies were typically 5% under the measured ones (in Carrier and Wei, arXiv:cond-mat/0403409), while its gaps are usually too narrow, and its spin splittings have had only one test against measurement (Sakano et al., arXiv:1205.3005)."}, "notes": ["The bands, and so the gap, were made self-consistent with spin–orbit coupling, with no atom moved.", "Coordinates of k are in the reciprocal axes of the conventional cell."], "caution": "The crystal's structure or ground state is in some doubt; see the notes after the results.", "structure": {"cell": {"a": 4.498, "b": 3.996, "c": 11.243, "beta": 90.02}, "sites": [["Sn", "1a", 0, 0, 0], ["Sn", "1a", 0.2268, 0, 0.5114], ["Sn", "1b", 0.4645, 0.5, 0.2675], ["Sn", "1b", 0.7296, 0.5, 0.7713], ["Se", "1a", 0.8785, 0, 0.2418], ["S", "1a", 0.3499, 0, 0.7413], ["S", "1b", 0.3758, 0.5, 0.0357], ["S", "1b", 0.8476, 0.5, 0.543]], "relaxed_in": "r²SCAN+rVV10", "starting_structure": "a calculated one from the Open Quantum Materials Database"}, "values": {"r²SCAN_gap_without_the_coupling_eV": 0.88, "r²SCAN_gap_with_the_coupling_eV": 0.85, "valence_top_at": "near k = (0.48, 0, −0.15)", "conduction_bottom_at": "near k = (0, 0.33, 0)", "valence_spin_splitting_meV": 6, "conduction_spin_splitting_meV": 15}, "measured": ["Measured on SnS0.75Se0.25 (alloy, orthorhombic, Pnma): smallest direct gap 1.2 eV (film, UV-Vis transmission)."], "ground_state": {"method": "r²SCAN+rVV10", "program": "dft", "energy_above_hull_meV_per_atom": 4, "magnetic_order": "none"}, "notes_on_the_results": {"notes": ["Without the coupling, neither edge is a threefold level that lies clear of the other bands, so no split-off energy is given.", "Spins at the valence edge: the band's two branches lie 5.8 meV apart. The edge lies 0.087 Å⁻¹ from the zone-boundary point k = (0.5, 0, 0), where time reversal makes them meet, and 6.5 meV higher than the band there. That is more than the splitting, so the edge has been moved by something else, and no linear coefficient describes it. Close to that point the band's branches part by 2αk, with α of 0.25 eV Å along [0 1 0] and next to nothing across it, which doesn't count as the edge's.", "Spins at the conduction edge: the band's two branches lie 15 meV apart, with their spins roughly along [1 0 0]. The edge is a valley away from the k-points at which time reversal makes them meet, so it has no linear coefficient. Of such points the band comes nearest to the edge at Γ, 249 meV higher, near which its branches part by 2αk, with α of 0.08 eV Å along [1 0 1] and next to nothing across it.", "The remaining notes are on the crystal's structure and ground state.", "At its size, the gap in r²SCAN+rVV10 is typically 20 to 40% too narrow, by our tests, and can be under half the real one."]}, "run_times": {"this_property": ["r²SCAN single point, 2 runs (8 atoms): 9 s (50 k-points) and 22 s (196 k-points) on 4 vCPUs (AMD EPYC).", "r²SCAN single point with band energies (8 atoms, 100 k-points, bands at 191 k-points): 9 s on 16 vCPUs (AMD EPYC).", "r²SCAN single point with band energies (8 atoms, 100 k-points, bands at 32 k-points): 23 s on 4 vCPUs (AMD EPYC).", "r²SCAN+SOC single point with band energies (8 atoms, 72 k-points, with a search for the band edges over many further k-points): 34 s on 16 vCPUs (AMD EPYC).", "Together these used 15 vCPU-minutes."]}}